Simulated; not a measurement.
{"formula": "InCrS2", "space_group": "Cm", "property": "Bader charges", "method": {"name": "r²SCAN, with Bader's analysis of the density", "program": "our DFT code", "known_error": "In our tests on over 100 crystals, our DFT code's and VASP's mean charges of an element differed by 0.01 e in the median, and by about 0.3 e at most, in perchlorates, where our DFT code's match a calculation with all the electrons."}, "notes": ["Sites are numbered by element in the order of the structure's list, and are given only where an element's atoms differ by 0.05 e or more.", "A Bader charge is not an oxidation state: in a salt it's usually smaller, and in an alloy it also counts how the atoms share the space.", "Our own script averages the atoms' charges, and gives any maximum of the density on a bond between two like atoms of a non-metal or metalloid to those atoms.", "The remaining notes are on the crystal's structure and ground state.", "r²SCAN can choose the wrong magnetic order, or give one to a crystal that really has none."], "caution": "The crystal's structure or ground state is in some doubt; see the notes after the results.", "structure": {"cell": {"a": 16.501, "b": 3.536, "c": 5.983, "beta": 96.98}, "sites": [["In", "2a", 0, 0, 0], ["In", "2a", 0.4068, 0, 0.5114], ["Cr", "2a", 0.2019, 0, 0.4329], ["Cr", "2a", 0.7093, 0, 0.9579], ["S", "2a", 0.1309, 0, 0.7614], ["S", "2a", 0.2907, 0, 0.1429], ["S", "2a", 0.6199, 0, 0.2478], ["S", "2a", 0.7835, 0, 0.6324]], "relaxed_in": "r²SCAN", "starting_structure": "a calculated one from the Alexandria database"}, "values": {"mean_charges_e": {"In": 0.62, "Cr": 1.41, "S": -1.01}, "charges_of_unlike_sites_e": {"S1": -0.98, "S2": -1.01, "S3": -1.04, "S4": -1.01}, "mean_basin_volumes_Å3": {"In": 29.1, "Cr": 9.6, "S": 24.0}}, "ground_state": {"method": "r²SCAN", "program": "our DFT code", "energy_above_hull_meV_per_atom": 32, "magnetic_order": "antiferromagnetic"}, "notes_on_the_results": {"notes": ["The remaining notes are on the crystal's structure and ground state.", "The crystal's relaxation began in space group R3m with 4 atoms in the primitive cell, and didn't keep that symmetry.", "Against the structure on which the magnetic orders were first compared, the lowest one's relaxation strains the crystal by up to 1.2% and shifts atoms by up to 0.80 Å.", "Without a U, the gap in r²SCAN of a compound with moments on an open d shell can be several times too narrow."]}, "run_times": {"this_property": ["Our DFT code, r²SCAN single point with Bader charges (16 atoms, 800 k-points, spin-polarised): 98 s on 16 vCPUs (AMD EPYC)."]}}